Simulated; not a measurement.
{"formula": "Ta10W", "space_group": "C2/m", "property": "surface energy and work function", "of": {"face": "(0 1 0)", "termination": "Ta10W, with Ta10W at 2.33 Å beneath it as cut"}, "method": {"name": "r²SCAN on a slab", "program": "dft", "known_error": "In our r²SCAN tests, work functions were 0.2 eV too low on average and up to 0.7 (37 faces of 16 crystals), and five elements' mean surface energies within 21% of measurement; compounds' are untested."}, "notes": ["The surface stress is rough: in our test on one face of a metal, it went from 0.8 to 1.9 N/m with the mesh and the thickness.", "The cut breaks 42.8 Ta–Ta (2.84 to 3.31 Å) and 9.5 Ta–W (2.83 to 3.31 Å) bonds per nm², for the two new faces together.", "The slab is bare and stoichiometric. A learned potential (PET-OMat) chose its cut and starting positions, from which r²SCAN relaxed it. A reconstruction may have been missed, and no other thickness was tried.", "The values leave out spin–orbit coupling."], "values": {"surface_energy_J_per_m2": 2.64, "work_function_eV": 4.85, "tensile_surface_stress_averaged_over_directions_N_per_m": 2.8, "outer_atoms_move_out_from_slab_middle_A": {"Ta": -0.1, "W": -0.18}}, "structure": {"cell": {"a": 13.58, "b": 4.657, "c": 7.156, "beta": 120}, "sites": [["Ta", "4i", 0.0892, 0, 0.4467], ["Ta", "4i", 0.18, 0, 0.9099], ["Ta", "4i", 0.274, 0, 0.3669], ["Ta", "4i", 0.3667, 0, 0.8225], ["Ta", "4i", 0.4534, 0, 0.2754], ["W", "2a", 0, 0, 0]], "relaxed_in": "r²SCAN", "starting_structure": "a guess, made by putting other elements into another crystal's structure, and relaxing or resizing it with learned potentials", "slab": {"atoms": 55, "thickness_A": 11.6, "surface_cell": {"a": 7.16, "b": 11.77, "gamma": 88.2}}}, "ground_state": {"method": "r²SCAN", "program": "dft", "energy_above_hull_meV_per_atom": 13, "magnetic_order": "none"}, "run_times": {"this_property": ["The learned potential PET-OMat, first guess at the structure, which DFT may not use (11 atoms): 8 s on 4 vCPUs (Intel Xeon).", "The learned potential PET-OMat, screening and relaxations of candidate slabs, 3 runs (at most 112 atoms): from 21 s (1 face) to 3.3 min (20 faces) on 16 vCPUs, summing to 4.2 min.", "r²SCAN relaxation in a fixed cell, 3 runs (55 atoms, cell with vacuum): from 57 s (16 k-points, 5 steps) to 85 s (20 k-points, 4 steps) on 16 vCPUs, summing to 3.4 min.", "r²SCAN single point, 6 runs: from 29 s (11 atoms, 1,008 k-points) to 2.1 min (11 atoms, 1,120 k-points) on 16 vCPUs, summing to 8.6 min.", "Together these used 4.3 vCPU-hours.", "These runs were for 3 cuts of its faces together."]}}